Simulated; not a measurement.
{"series": "Responses to fields and strains: ZnO with n Hf on cation sites and n cation vacancies, in a cell of 48 formula units, stress-free", "what_changes": "the number n", "about": "These values are gathered from the members' own records, and the series may have further members that aren't given here. A pair of members is compared in the methods that have both. The methods disagree on it if two put it in opposite orders, each by more than any stated margin, and it's otherwise too close to tell if one is within that margin. Signs are counted likewise. A percentage is null where the mean size is within the margin. Agreement between methods doesn't show that they're right.", "quantities": [{"quantity": "the wurtzite phase's static permittivity along c", "methods_and_checks": ["DFT, for one domain at 0 K, from structures that the learned potential PET-MAD proposed. Each functional has its own relaxations. Against measurements, the static permittivity of stress-free cells in r²SCAN+rVV10 had errors of +12 to +18% (2 values) in ZnO and its alloys."], "members": [{"member": "n = 0 (Zn48O48)", "r²SCAN+rVV10": 9.52, "r²SCAN": 9.65, "PBEsol": 10.86, "LDA": 10.11, "HSE06": 9.04}, {"member": "n = 1 (Zn46HfO48)", "note": "Its own record lists a doubt. In PBEsol the wurtzite phase's gap is under 0.6 eV, where a functional's error in the gap can weigh heavily on the responses.", "r²SCAN+rVV10": 10.4, "r²SCAN": 10.44, "PBEsol": 11.45, "LDA": 10.72, "HSE06": 9.79}, {"member": "n = 2 (Zn44Hf2O48)", "note": "Its own record lists a doubt. In PBEsol the wurtzite phase's gap is under 0.6 eV, where a functional's error in the gap can weigh heavily on the responses.", "r²SCAN+rVV10": 10.8, "r²SCAN": 10.94, "PBEsol": 11.95, "LDA": 11.19, "HSE06": 10.4}], "agreement": {"margin": 0.05, "all methods": {"on_each_member's_sign": {"agree": 3, "disagree": 0}, "on_each_pair's_order": {"agree": 3, "disagree": 0}}, "r²SCAN against r²SCAN+rVV10": {"on_each_member's_sign": {"agree": 3, "disagree": 0}, "on_each_pair's_order": {"agree": 3, "disagree": 0}, "mean_difference": 0.103, "mean_absolute_difference_as_percent_of_the_mean_size": 1.0, "mean_absolute_difference_in_changes_between_members_as_percent_of_their_mean_size": 7.8}, "PBEsol against r²SCAN+rVV10": {"on_each_member's_sign": {"agree": 3, "disagree": 0}, "on_each_pair's_order": {"agree": 3, "disagree": 0}, "mean_difference": 1.18, "mean_absolute_difference_as_percent_of_the_mean_size": 11.5, "mean_absolute_difference_in_changes_between_members_as_percent_of_their_mean_size": 22.7}, "LDA against r²SCAN+rVV10": {"on_each_member's_sign": {"agree": 3, "disagree": 0}, "on_each_pair's_order": {"agree": 3, "disagree": 0}, "mean_difference": 0.433, "mean_absolute_difference_as_percent_of_the_mean_size": 4.2, "mean_absolute_difference_in_changes_between_members_as_percent_of_their_mean_size": 21.1}, "HSE06 against r²SCAN+rVV10": {"on_each_member's_sign": {"agree": 3, "disagree": 0}, "on_each_pair's_order": {"agree": 3, "disagree": 0}, "mean_difference": -0.497, "mean_absolute_difference_as_percent_of_the_mean_size": 4.9, "mean_absolute_difference_in_changes_between_members_as_percent_of_their_mean_size": 16.4}}}, {"quantity": "the wurtzite phase's e33, in C/m²", "methods_and_checks": ["DFT, for one domain at 0 K, from structures that the learned potential PET-MAD proposed. Each functional has its own relaxations. Against measurements, the constants e of stress-free cells in r²SCAN+rVV10 had errors of +9 to +43% (3 values) in ZnO and its alloys."], "members": [{"member": "n = 0 (Zn48O48)", "r²SCAN+rVV10": 1.33, "r²SCAN": 1.26, "PBEsol": 1.25, "LDA": 1.32, "HSE06": 1.16}, {"member": "n = 1 (Zn46HfO48)", "note": "Its own record lists a doubt. In PBEsol the wurtzite phase's gap is under 0.6 eV, where a functional's error in the gap can weigh heavily on the responses.", "r²SCAN+rVV10": 1.58, "r²SCAN": 1.47, "PBEsol": 1.42, "LDA": 1.51, "HSE06": 1.33}, {"member": "n = 2 (Zn44Hf2O48)", "note": "Its own record lists a doubt. In PBEsol the wurtzite phase's gap is under 0.6 eV, where a functional's error in the gap can weigh heavily on the responses.", "r²SCAN+rVV10": 1.24, "r²SCAN": 0.98, "PBEsol": 0.93, "LDA": 1.14, "HSE06": 0.72}], "agreement": {"margin": 0.015, "all methods": {"on_each_member's_sign": {"agree": 3, "disagree": 0}, "on_each_pair's_order": {"agree": 3, "disagree": 0}}, "r²SCAN against r²SCAN+rVV10": {"on_each_member's_sign": {"agree": 3, "disagree": 0}, "on_each_pair's_order": {"agree": 3, "disagree": 0}, "mean_difference": -0.147, "mean_absolute_difference_as_percent_of_the_mean_size": 10.6, "mean_absolute_difference_in_changes_between_members_as_percent_of_their_mean_size": 55.9}, "PBEsol against r²SCAN+rVV10": {"on_each_member's_sign": {"agree": 3, "disagree": 0}, "on_each_pair's_order": {"agree": 3, "disagree": 0}, "mean_difference": -0.183, "mean_absolute_difference_as_percent_of_the_mean_size": 13.3, "mean_absolute_difference_in_changes_between_members_as_percent_of_their_mean_size": 67.6}, "LDA against r²SCAN+rVV10": {"on_each_member's_sign": {"agree": 3, "disagree": 0}, "on_each_pair's_order": {"agree": 3, "disagree": 0}, "mean_difference": -0.06, "mean_absolute_difference_as_percent_of_the_mean_size": 4.3, "mean_absolute_difference_in_changes_between_members_as_percent_of_their_mean_size": 26.5}, "HSE06 against r²SCAN+rVV10": {"on_each_member's_sign": {"agree": 3, "disagree": 0}, "on_each_pair's_order": {"agree": 3, "disagree": 0}, "mean_difference": -0.313, "mean_absolute_difference_as_percent_of_the_mean_size": 22.7, "mean_absolute_difference_in_changes_between_members_as_percent_of_their_mean_size": 102.9}}}, {"quantity": "the wurtzite phase's d33 with its plane clamped, in pm/V", "methods_and_checks": ["DFT, for one domain at 0 K, from structures that the learned potential PET-MAD proposed. Each functional has its own relaxations. Against measurements, the constants d of stress-free cells in r²SCAN+rVV10 had errors of +71 to +122% (2 values) in ZnO and its alloys."], "members": [{"member": "n = 0 (Zn48O48)", "r²SCAN+rVV10": 5.95, "r²SCAN": 5.71, "PBEsol": 5.75, "LDA": 5.51, "HSE06": 5.3}, {"member": "n = 1 (Zn46HfO48)", "note": "Its own record lists a doubt. In PBEsol the wurtzite phase's gap is under 0.6 eV, where a functional's error in the gap can weigh heavily on the responses.", "r²SCAN+rVV10": 8.54, "r²SCAN": 7.83, "PBEsol": 7.61, "LDA": 7.42, "HSE06": 7.02}, {"member": "n = 2 (Zn44Hf2O48)", "note": "Its own record lists a doubt. In PBEsol the wurtzite phase's gap is under 0.6 eV, where a functional's error in the gap can weigh heavily on the responses.", "r²SCAN+rVV10": 7.49, "r²SCAN": 6.17, "PBEsol": 5.94, "LDA": 6.33, "HSE06": 4.89}], "agreement": {"margin": 0.05, "all methods": {"on_each_member's_sign": {"agree": 3, "disagree": 0}, "on_each_pair's_order": {"agree": 2, "disagree": 1}}, "r²SCAN against r²SCAN+rVV10": {"on_each_member's_sign": {"agree": 3, "disagree": 0}, "on_each_pair's_order": {"agree": 3, "disagree": 0}, "mean_difference": -0.757, "mean_absolute_difference_as_percent_of_the_mean_size": 10.3, "mean_absolute_difference_in_changes_between_members_as_percent_of_their_mean_size": 41.7}, "PBEsol against r²SCAN+rVV10": {"on_each_member's_sign": {"agree": 3, "disagree": 0}, "on_each_pair's_order": {"agree": 3, "disagree": 0}, "mean_difference": -0.893, "mean_absolute_difference_as_percent_of_the_mean_size": 12.2, "mean_absolute_difference_in_changes_between_members_as_percent_of_their_mean_size": 52.1}, "LDA against r²SCAN+rVV10": {"on_each_member's_sign": {"agree": 3, "disagree": 0}, "on_each_pair's_order": {"agree": 3, "disagree": 0}, "mean_difference": -0.907, "mean_absolute_difference_as_percent_of_the_mean_size": 12.4, "mean_absolute_difference_in_changes_between_members_as_percent_of_their_mean_size": 27.8}, "HSE06 against r²SCAN+rVV10": {"on_each_member's_sign": {"agree": 3, "disagree": 0}, "on_each_pair's_order": {"agree": 2, "disagree": 1}, "mean_difference": -1.59, "mean_absolute_difference_as_percent_of_the_mean_size": 21.7, "mean_absolute_difference_in_changes_between_members_as_percent_of_their_mean_size": 75.3}}}, {"quantity": "the wurtzite phase's thickness coupling kt², in %", "methods_and_checks": ["DFT, for one domain at 0 K, from structures that the learned potential PET-MAD proposed. Each functional has its own relaxations. This quantity wasn't checked against measurements in ZnO."], "members": [{"member": "n = 0 (Zn48O48)", "r²SCAN+rVV10": 8.6, "r²SCAN": 7.8, "PBEsol": 6.9, "LDA": 7.5, "HSE06": 7.1}, {"member": "n = 1 (Zn46HfO48)", "note": "Its own record lists a doubt. In PBEsol the wurtzite phase's gap is under 0.6 eV, where a functional's error in the gap can weigh heavily on the responses.", "r²SCAN+rVV10": 12.8, "r²SCAN": 11.1, "PBEsol": 9.6, "LDA": 10.5, "HSE06": 9.7}, {"member": "n = 2 (Zn44Hf2O48)", "note": "Its own record lists a doubt. In PBEsol the wurtzite phase's gap is under 0.6 eV, where a functional's error in the gap can weigh heavily on the responses.", "r²SCAN+rVV10": 8.9, "r²SCAN": 5.9, "PBEsol": 5.0, "LDA": 6.8, "HSE06": 3.7}], "agreement": {"margin": 0.15, "all methods": {"on_each_member's_sign": {"agree": 3, "disagree": 0}, "on_each_pair's_order": {"agree": 2, "disagree": 1}}, "r²SCAN against r²SCAN+rVV10": {"on_each_member's_sign": {"agree": 3, "disagree": 0}, "on_each_pair's_order": {"agree": 2, "disagree": 1}, "mean_difference": -1.83, "mean_absolute_difference_as_percent_of_the_mean_size": 18.2, "mean_absolute_difference_in_changes_between_members_as_percent_of_their_mean_size": 52.4}, "PBEsol against r²SCAN+rVV10": {"on_each_member's_sign": {"agree": 3, "disagree": 0}, "on_each_pair's_order": {"agree": 2, "disagree": 1}, "mean_difference": -2.93, "mean_absolute_difference_as_percent_of_the_mean_size": 29.0, "mean_absolute_difference_in_changes_between_members_as_percent_of_their_mean_size": 52.4}, "LDA against r²SCAN+rVV10": {"on_each_member's_sign": {"agree": 3, "disagree": 0}, "on_each_pair's_order": {"agree": 2, "disagree": 1}, "mean_difference": -1.83, "mean_absolute_difference_as_percent_of_the_mean_size": 18.2, "mean_absolute_difference_in_changes_between_members_as_percent_of_their_mean_size": 28.6}, "HSE06 against r²SCAN+rVV10": {"on_each_member's_sign": {"agree": 3, "disagree": 0}, "on_each_pair's_order": {"agree": 2, "disagree": 1}, "mean_difference": -3.27, "mean_absolute_difference_as_percent_of_the_mean_size": 32.3, "mean_absolute_difference_in_changes_between_members_as_percent_of_their_mean_size": 88.1}}}, {"quantity": "the wurtzite phase's C33, in GPa", "methods_and_checks": ["DFT, for one domain at 0 K, from structures that the learned potential PET-MAD proposed. Each functional has its own relaxations. Against measurements, the stiffness of stress-free cells in r²SCAN+rVV10 had errors of −19 to +14% (5 values) in ZnO and its alloys."], "members": [{"member": "n = 0 (Zn48O48)", "r²SCAN+rVV10": 223.0, "r²SCAN": 221.0, "PBEsol": 217.0, "LDA": 239.0, "HSE06": 219.0}, {"member": "n = 1 (Zn46HfO48)", "note": "Its own record lists a doubt. In PBEsol the wurtzite phase's gap is under 0.6 eV, where a functional's error in the gap can weigh heavily on the responses.", "r²SCAN+rVV10": 186.0, "r²SCAN": 188.0, "PBEsol": 186.0, "LDA": 203.0, "HSE06": 189.0}, {"member": "n = 2 (Zn44Hf2O48)", "note": "Its own record lists a doubt. In PBEsol the wurtzite phase's gap is under 0.6 eV, where a functional's error in the gap can weigh heavily on the responses.", "r²SCAN+rVV10": 166.0, "r²SCAN": 159.0, "PBEsol": 157.0, "LDA": 180.0, "HSE06": 146.0}], "agreement": {"margin": 1.5, "all methods": {"on_each_member's_sign": {"agree": 3, "disagree": 0}, "on_each_pair's_order": {"agree": 3, "disagree": 0}}, "r²SCAN against r²SCAN+rVV10": {"on_each_member's_sign": {"agree": 3, "disagree": 0}, "on_each_pair's_order": {"agree": 3, "disagree": 0}, "mean_difference": -2.33, "mean_absolute_difference_as_percent_of_the_mean_size": 1.9, "mean_absolute_difference_in_changes_between_members_as_percent_of_their_mean_size": 15.8}, "PBEsol against r²SCAN+rVV10": {"on_each_member's_sign": {"agree": 3, "disagree": 0}, "on_each_pair's_order": {"agree": 3, "disagree": 0}, "mean_difference": -5.0, "mean_absolute_difference_as_percent_of_the_mean_size": 2.6, "mean_absolute_difference_in_changes_between_members_as_percent_of_their_mean_size": 15.8}, "LDA against r²SCAN+rVV10": {"on_each_member's_sign": {"agree": 3, "disagree": 0}, "on_each_pair's_order": {"agree": 3, "disagree": 0}, "mean_difference": 15.7, "mean_absolute_difference_as_percent_of_the_mean_size": 8.2, "mean_absolute_difference_in_changes_between_members_as_percent_of_their_mean_size": 5.3}, "HSE06 against r²SCAN+rVV10": {"on_each_member's_sign": {"agree": 3, "disagree": 0}, "on_each_pair's_order": {"agree": 3, "disagree": 0}, "mean_difference": -7.0, "mean_absolute_difference_as_percent_of_the_mean_size": 4.7, "mean_absolute_difference_in_changes_between_members_as_percent_of_their_mean_size": 40.4}}}]}